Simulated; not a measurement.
{"formula": "Y2AgAuS4", "space_group": "P-6m2", "property": "second-order optical susceptibility", "method": {"name": "r²SCAN perturbation theory to third order, for the electrons at low frequency with the ions held, on the structure from r²SCAN+rVV10", "program": "The DFT code, with our own scripts for the figures over directions", "known_error": "In our tests on 17 crystals with gaps over 1.5 eV in r²SCAN, a main entry was typically 15% from the one measured with infrared light and at worst 3 times it, in NaNO₂, and small entries were far rougher."}, "notes": ["The response has local fields but no excitons, and keeps r²SCAN's own gap, which is about 2.1 eV on its k-mesh, though a mesh can miss the band edges.", "d is half of χ⁽²⁾, in Voigt's notation with x along a and z along c. Symmetry, and Kleinman's at low frequency, gives the entries that aren't listed, and all change sign in the inverted crystal.", "A powder's d is Kurtz and Perry's root mean square over orientations, which ignores phase matching. The largest d is a size, without its sign.", "Miller's ratio is the powder's d over the cube of the mean linear susceptibility.", "A direction in square brackets is a lattice vector's.", "The values leave out spin–orbit coupling.", "The remaining notes are on the crystal's structure and ground state.", "r²SCAN+rVV10 puts Cu's and Ag's filled d levels too high, so such a compound's gap is typically 0.6 to 1.1 eV too narrow, and can close.", "With spin–orbit coupling a gap in r²SCAN+rVV10 is usually too narrow, so it needn't be nearer the real one than the gap without."], "values": {"powder_d_pm_per_V": 0.28, "largest_d_with_pump_and_harmonic_polarised_alike_pm_per_V": 0.41, "light_polarised_for_that_d": "along [1 −1 0]", "d_pm_per_V": {"d22": 0.41}, "refractive_indices_for_light_polarised": {"across c": 2.223, "along c": 2.527}, "miller_ratio_pm_per_V": 0.003}, "structure": {"cell": {"a": 4.046, "c": 14.884}, "sites": [["Ag", "1a", 0, 0, 0], ["Y", "2h", "1/3", "2/3", 0.2523], ["Au", "1f", "2/3", "1/3", 0.5], ["S", "2g", 0, 0, 0.157], ["S", "2i", "2/3", "1/3", 0.3469]], "relaxed_in": "r²SCAN+rVV10", "starting_structure": "a calculated one from the Open Quantum Materials Database"}, "ground_state": {"method": "r²SCAN+rVV10", "program": "dft", "energy_above_hull_meV_per_atom": 85, "magnetic_order": "none"}, "run_times": {"this_property": ["r²SCAN DFPT Raman tensors and χ⁽²⁾ with their ground state (8 atoms, 72 k-points, 192-point k-mesh for the density and further k-points of its own for the field's response): 69 s on 16 vCPUs (AMD EPYC)."]}}